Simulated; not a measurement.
{"series": "on hydroxylated monoclinic ZrO₂(001), with 7.5 bridging OH per nm²: first a precursor of Al binds at O–H and loses Me as CH₄; and in this step H₂O replaces the grafted group's Me with OH, releasing CH₄", "what_changes": "the rest of the precursor", "about": "These values are gathered from the members' own records, and the series may have further members that aren't given here. A pair of members is compared in the methods that have both. The methods disagree on it if two put it in opposite orders, each by more than any stated margin, and it's otherwise too close to tell if one is within that margin. Signs are counted likewise. A percentage is null where the mean size is within the margin. Agreement between methods doesn't show that they're right.", "quantities": [{"quantity": "the barrier from the lowest earlier minimum on the surface to the saddle, in eV", "methods_and_checks": ["Plane-wave PAW DFT on slabs in VASP 6.6.1, with no zero-point terms. A learned potential proposed the structures, r²SCAN+rVV10 converged them, and any other method is a single point on those. This sort of step missed our check against measurements. Against 4 measured apparent activation energies, of silanes with silica's OH and of water with Al–CH₃, with zero-point terms added, r²SCAN+rVV10 was off by 0.27 eV on average (31% of their mean size), and too low in 2. On the same structures the error was 0.26 eV (30%) in HSE06-D3(BJ), 0.28 eV (33%) in rev-vdW-DF2, 0.48 eV (56%) in RPBE. Of 5 differences over 0.3 eV between those cases, r²SCAN+rVV10 had the right sign in 3, and was off by 0.45 eV (55%) on average. One reference was measured in supercritical CO₂, and one is our slope through two measured rates. No barrier of a metal precursor, or on a nitride, was checked. As a rough test of energies, one molecule's ligand exchanges in r²SCAN+rVV10 released this share of a whole cycle's measured heat, which includes the film's condensation: 72% for Al₂O₃. These checks, and any counts of repeated searches, are from calculations in our DFT code, another code. On our DFT code's structures for 81 cases, VASP's barriers and energies differed from that code's by a mean 0.016 eV in r²SCAN+rVV10 (1.4% of their mean size), by 0.009 eV or less in HSE06-D3(BJ) and RPBE (under 1%), and by 0.031 eV in rev-vdW-DF2 (3%). In the 38 quickest of 64 cases that were repeated whole, r²SCAN+rVV10's values differed by a median 0.013 eV (1%). But three of those searches ended with another path or site, and had values up to fourfold, or 1.5 eV, apart. RPBE has no dispersion term, so can put a state that dispersion binds, as it does a large adsorbed molecule, far too high. The methods' agreement is therefore also counted without it."], "members": [{"member": "AlMe₂(OiPr) monomer", "r²SCAN+rVV10": 0.85, "HSE06-D3(BJ)": 0.93, "rev-vdW-DF2": 0.85, "RPBE": 0.87}, {"member": "AlMe₂Cl monomer", "note": "Its own record lists a doubt. It counts from the gas bound at another site.", "r²SCAN+rVV10": 1.09, "HSE06-D3(BJ)": 1.16, "rev-vdW-DF2": 1.05, "RPBE": 0.85}], "agreement": {"margin": 0.03, "all methods but RPBE": {"on_each_member's_sign": {"agree": 2, "disagree": 0}, "on_each_pair's_order": {"agree": 1, "disagree": 0}}, "all methods": {"on_each_member's_sign": {"agree": 2, "disagree": 0}, "on_each_pair's_order": {"agree": 0, "disagree": 0, "too_close_to_tell": 1}}, "HSE06-D3(BJ) against r²SCAN+rVV10": {"on_each_member's_sign": {"agree": 2, "disagree": 0}, "on_each_pair's_order": {"agree": 1, "disagree": 0}, "mean_difference": 0.075, "mean_absolute_difference_as_percent_of_the_mean_size": 7.7, "mean_absolute_difference_in_changes_between_members_as_percent_of_their_mean_size": 4.2}, "rev-vdW-DF2 against r²SCAN+rVV10": {"on_each_member's_sign": {"agree": 2, "disagree": 0}, "on_each_pair's_order": {"agree": 1, "disagree": 0}, "mean_difference": -0.02, "mean_absolute_difference_as_percent_of_the_mean_size": 2.1, "mean_absolute_difference_in_changes_between_members_as_percent_of_their_mean_size": 16.7}, "RPBE against r²SCAN+rVV10": {"on_each_member's_sign": {"agree": 2, "disagree": 0}, "on_each_pair's_order": {"agree": 0, "disagree": 0, "too_close_to_tell": 1}, "mean_difference": -0.11, "mean_absolute_difference_as_percent_of_the_mean_size": 13.4, "mean_absolute_difference_in_changes_between_members_as_percent_of_their_mean_size": 108.3}}}, {"quantity": "the largest rise on the whole way from the reactants to the products, any desorption included, in eV", "methods_and_checks": ["Plane-wave PAW DFT on slabs in VASP 6.6.1, with no zero-point terms. A learned potential proposed the structures, r²SCAN+rVV10 converged them, and any other method is a single point on those. This sort of step missed our check against measurements. Against 4 measured apparent activation energies, of silanes with silica's OH and of water with Al–CH₃, with zero-point terms added, r²SCAN+rVV10 was off by 0.27 eV on average (31% of their mean size), and too low in 2. On the same structures the error was 0.26 eV (30%) in HSE06-D3(BJ), 0.28 eV (33%) in rev-vdW-DF2, 0.48 eV (56%) in RPBE. Of 5 differences over 0.3 eV between those cases, r²SCAN+rVV10 had the right sign in 3, and was off by 0.45 eV (55%) on average. One reference was measured in supercritical CO₂, and one is our slope through two measured rates. No barrier of a metal precursor, or on a nitride, was checked. As a rough test of energies, one molecule's ligand exchanges in r²SCAN+rVV10 released this share of a whole cycle's measured heat, which includes the film's condensation: 72% for Al₂O₃. These checks, and any counts of repeated searches, are from calculations in our DFT code, another code. On our DFT code's structures for 81 cases, VASP's barriers and energies differed from that code's by a mean 0.016 eV in r²SCAN+rVV10 (1.4% of their mean size), by 0.009 eV or less in HSE06-D3(BJ) and RPBE (under 1%), and by 0.031 eV in rev-vdW-DF2 (3%). In the 38 quickest of 64 cases that were repeated whole, r²SCAN+rVV10's values differed by a median 0.013 eV (1%). But three of those searches ended with another path or site, and had values up to fourfold, or 1.5 eV, apart. RPBE has no dispersion term, so can put a state that dispersion binds, as it does a large adsorbed molecule, far too high. The methods' agreement is therefore also counted without it."], "members": [{"member": "AlMe₂(OiPr) monomer", "r²SCAN+rVV10": 0.85, "HSE06-D3(BJ)": 0.93, "rev-vdW-DF2": 0.85, "RPBE": 0.87}, {"member": "AlMe₂Cl monomer", "note": "Its own record lists a doubt. It counts from the gas bound at another site.", "r²SCAN+rVV10": 1.09, "HSE06-D3(BJ)": 1.16, "rev-vdW-DF2": 1.05, "RPBE": 0.85}], "agreement": {"margin": 0.03, "all methods but RPBE": {"on_each_member's_sign": {"agree": 2, "disagree": 0}, "on_each_pair's_order": {"agree": 1, "disagree": 0}}, "all methods": {"on_each_member's_sign": {"agree": 2, "disagree": 0}, "on_each_pair's_order": {"agree": 0, "disagree": 0, "too_close_to_tell": 1}}, "HSE06-D3(BJ) against r²SCAN+rVV10": {"on_each_member's_sign": {"agree": 2, "disagree": 0}, "on_each_pair's_order": {"agree": 1, "disagree": 0}, "mean_difference": 0.075, "mean_absolute_difference_as_percent_of_the_mean_size": 7.7, "mean_absolute_difference_in_changes_between_members_as_percent_of_their_mean_size": 4.2}, "rev-vdW-DF2 against r²SCAN+rVV10": {"on_each_member's_sign": {"agree": 2, "disagree": 0}, "on_each_pair's_order": {"agree": 1, "disagree": 0}, "mean_difference": -0.02, "mean_absolute_difference_as_percent_of_the_mean_size": 2.1, "mean_absolute_difference_in_changes_between_members_as_percent_of_their_mean_size": 16.7}, "RPBE against r²SCAN+rVV10": {"on_each_member's_sign": {"agree": 2, "disagree": 0}, "on_each_pair's_order": {"agree": 0, "disagree": 0, "too_close_to_tell": 1}, "mean_difference": -0.11, "mean_absolute_difference_as_percent_of_the_mean_size": 13.4, "mean_absolute_difference_in_changes_between_members_as_percent_of_their_mean_size": 108.3}}}, {"quantity": "the saddle's energy from the gas, in eV", "methods_and_checks": ["Plane-wave PAW DFT on slabs in VASP 6.6.1, with no zero-point terms. A learned potential proposed the structures, r²SCAN+rVV10 converged them, and any other method is a single point on those. This sort of step missed our check against measurements. Against 4 measured apparent activation energies, of silanes with silica's OH and of water with Al–CH₃, with zero-point terms added, r²SCAN+rVV10 was off by 0.27 eV on average (31% of their mean size), and too low in 2. On the same structures the error was 0.26 eV (30%) in HSE06-D3(BJ), 0.28 eV (33%) in rev-vdW-DF2, 0.48 eV (56%) in RPBE. Of 5 differences over 0.3 eV between those cases, r²SCAN+rVV10 had the right sign in 3, and was off by 0.45 eV (55%) on average. One reference was measured in supercritical CO₂, and one is our slope through two measured rates. No barrier of a metal precursor, or on a nitride, was checked. As a rough test of energies, one molecule's ligand exchanges in r²SCAN+rVV10 released this share of a whole cycle's measured heat, which includes the film's condensation: 72% for Al₂O₃. These checks, and any counts of repeated searches, are from calculations in our DFT code, another code. On our DFT code's structures for 81 cases, VASP's barriers and energies differed from that code's by a mean 0.016 eV in r²SCAN+rVV10 (1.4% of their mean size), by 0.009 eV or less in HSE06-D3(BJ) and RPBE (under 1%), and by 0.031 eV in rev-vdW-DF2 (3%). In the 38 quickest of 64 cases that were repeated whole, r²SCAN+rVV10's values differed by a median 0.013 eV (1%). But three of those searches ended with another path or site, and had values up to fourfold, or 1.5 eV, apart. RPBE has no dispersion term, so can put a state that dispersion binds, as it does a large adsorbed molecule, far too high. The methods' agreement is therefore also counted without it."], "members": [{"member": "AlMe₂(OiPr) monomer", "r²SCAN+rVV10": -0.19, "HSE06-D3(BJ)": 0.0, "rev-vdW-DF2": -0.05, "RPBE": 0.61}, {"member": "AlMe₂Cl monomer", "note": "Its own record lists a doubt.", "r²SCAN+rVV10": 0.02, "HSE06-D3(BJ)": 0.2, "rev-vdW-DF2": 0.13, "RPBE": 0.53}], "agreement": {"margin": 0.03, "all methods but RPBE": {"on_each_member's_sign": {"agree": 0, "disagree": 0, "too_close_to_tell": 2}, "on_each_pair's_order": {"agree": 1, "disagree": 0}}, "all methods": {"on_each_member's_sign": {"agree": 0, "disagree": 1, "too_close_to_tell": 1}, "on_each_pair's_order": {"agree": 0, "disagree": 1}}, "HSE06-D3(BJ) against r²SCAN+rVV10": {"on_each_member's_sign": {"agree": 0, "disagree": 0, "too_close_to_tell": 2}, "on_each_pair's_order": {"agree": 1, "disagree": 0}, "mean_difference": 0.185, "mean_absolute_difference_as_percent_of_the_mean_size": 176.2, "mean_absolute_difference_in_changes_between_members_as_percent_of_their_mean_size": 4.8}, "rev-vdW-DF2 against r²SCAN+rVV10": {"on_each_member's_sign": {"agree": 1, "disagree": 0, "too_close_to_tell": 1}, "on_each_pair's_order": {"agree": 1, "disagree": 0}, "mean_difference": 0.125, "mean_absolute_difference_as_percent_of_the_mean_size": 119.0, "mean_absolute_difference_in_changes_between_members_as_percent_of_their_mean_size": 14.3}, "RPBE against r²SCAN+rVV10": {"on_each_member's_sign": {"agree": 0, "disagree": 1, "too_close_to_tell": 1}, "on_each_pair's_order": {"agree": 0, "disagree": 1}, "mean_difference": 0.655, "mean_absolute_difference_as_percent_of_the_mean_size": 623.8, "mean_absolute_difference_in_changes_between_members_as_percent_of_their_mean_size": 138.1}}}, {"quantity": "the adsorption energy, in eV", "methods_and_checks": ["Plane-wave PAW DFT on slabs in VASP 6.6.1, with no zero-point terms. A learned potential proposed the structures, r²SCAN+rVV10 converged them, and any other method is a single point on those. This sort of step missed our check against measurements. Against 4 measured apparent activation energies, of silanes with silica's OH and of water with Al–CH₃, with zero-point terms added, r²SCAN+rVV10 was off by 0.27 eV on average (31% of their mean size), and too low in 2. On the same structures the error was 0.26 eV (30%) in HSE06-D3(BJ), 0.28 eV (33%) in rev-vdW-DF2, 0.48 eV (56%) in RPBE. Of 5 differences over 0.3 eV between those cases, r²SCAN+rVV10 had the right sign in 3, and was off by 0.45 eV (55%) on average. One reference was measured in supercritical CO₂, and one is our slope through two measured rates. No barrier of a metal precursor, or on a nitride, was checked. As a rough test of energies, one molecule's ligand exchanges in r²SCAN+rVV10 released this share of a whole cycle's measured heat, which includes the film's condensation: 72% for Al₂O₃. These checks, and any counts of repeated searches, are from calculations in our DFT code, another code. On our DFT code's structures for 81 cases, VASP's barriers and energies differed from that code's by a mean 0.016 eV in r²SCAN+rVV10 (1.4% of their mean size), by 0.009 eV or less in HSE06-D3(BJ) and RPBE (under 1%), and by 0.031 eV in rev-vdW-DF2 (3%). In the 38 quickest of 64 cases that were repeated whole, r²SCAN+rVV10's values differed by a median 0.013 eV (1%). But three of those searches ended with another path or site, and had values up to fourfold, or 1.5 eV, apart. RPBE has no dispersion term, so can put a state that dispersion binds, as it does a large adsorbed molecule, far too high. The methods' agreement is therefore also counted without it."], "members": [{"member": "AlMe₂(OiPr) monomer", "r²SCAN+rVV10": -1.04, "HSE06-D3(BJ)": -0.93, "rev-vdW-DF2": -0.9, "RPBE": -0.26}, {"member": "AlMe₂Cl monomer", "note": "Its own record lists a doubt.", "r²SCAN+rVV10": -1.06, "HSE06-D3(BJ)": -0.96, "rev-vdW-DF2": -0.91, "RPBE": -0.32}], "agreement": {"margin": 0.03, "all methods but RPBE": {"on_each_member's_sign": {"agree": 2, "disagree": 0}, "on_each_pair's_order": {"agree": 0, "disagree": 0, "too_close_to_tell": 1}}, "all methods": {"on_each_member's_sign": {"agree": 2, "disagree": 0}, "on_each_pair's_order": {"agree": 0, "disagree": 0, "too_close_to_tell": 1}}, "HSE06-D3(BJ) against r²SCAN+rVV10": {"on_each_member's_sign": {"agree": 2, "disagree": 0}, "on_each_pair's_order": {"agree": 0, "disagree": 0, "too_close_to_tell": 1}, "mean_difference": 0.105, "mean_absolute_difference_as_percent_of_the_mean_size": 10.0, "mean_absolute_difference_in_changes_between_members_as_percent_of_their_mean_size": null}, "rev-vdW-DF2 against r²SCAN+rVV10": {"on_each_member's_sign": {"agree": 2, "disagree": 0}, "on_each_pair's_order": {"agree": 0, "disagree": 0, "too_close_to_tell": 1}, "mean_difference": 0.145, "mean_absolute_difference_as_percent_of_the_mean_size": 13.8, "mean_absolute_difference_in_changes_between_members_as_percent_of_their_mean_size": null}, "RPBE against r²SCAN+rVV10": {"on_each_member's_sign": {"agree": 2, "disagree": 0}, "on_each_pair's_order": {"agree": 0, "disagree": 0, "too_close_to_tell": 1}, "mean_difference": 0.76, "mean_absolute_difference_as_percent_of_the_mean_size": 72.4, "mean_absolute_difference_in_changes_between_members_as_percent_of_their_mean_size": null}}}, {"quantity": "the reaction energy, in eV", "methods_and_checks": ["Plane-wave PAW DFT on slabs in VASP 6.6.1, with no zero-point terms. A learned potential proposed the structures, r²SCAN+rVV10 converged them, and any other method is a single point on those. This sort of step missed our check against measurements. Against 4 measured apparent activation energies, of silanes with silica's OH and of water with Al–CH₃, with zero-point terms added, r²SCAN+rVV10 was off by 0.27 eV on average (31% of their mean size), and too low in 2. On the same structures the error was 0.26 eV (30%) in HSE06-D3(BJ), 0.28 eV (33%) in rev-vdW-DF2, 0.48 eV (56%) in RPBE. Of 5 differences over 0.3 eV between those cases, r²SCAN+rVV10 had the right sign in 3, and was off by 0.45 eV (55%) on average. One reference was measured in supercritical CO₂, and one is our slope through two measured rates. No barrier of a metal precursor, or on a nitride, was checked. As a rough test of energies, one molecule's ligand exchanges in r²SCAN+rVV10 released this share of a whole cycle's measured heat, which includes the film's condensation: 72% for Al₂O₃. These checks, and any counts of repeated searches, are from calculations in our DFT code, another code. On our DFT code's structures for 81 cases, VASP's barriers and energies differed from that code's by a mean 0.016 eV in r²SCAN+rVV10 (1.4% of their mean size), by 0.009 eV or less in HSE06-D3(BJ) and RPBE (under 1%), and by 0.031 eV in rev-vdW-DF2 (3%). In the 38 quickest of 64 cases that were repeated whole, r²SCAN+rVV10's values differed by a median 0.013 eV (1%). But three of those searches ended with another path or site, and had values up to fourfold, or 1.5 eV, apart. RPBE has no dispersion term, so can put a state that dispersion binds, as it does a large adsorbed molecule, far too high. The methods' agreement is therefore also counted without it."], "members": [{"member": "AlMe₂(OiPr) monomer", "r²SCAN+rVV10": -1.63, "HSE06-D3(BJ)": -1.48, "rev-vdW-DF2": -1.52, "RPBE": -1.54}, {"member": "AlMe₂Cl monomer", "note": "Its own record lists a doubt.", "r²SCAN+rVV10": -1.99, "HSE06-D3(BJ)": -1.83, "rev-vdW-DF2": -1.84, "RPBE": -1.89}], "agreement": {"margin": 0.03, "all methods but RPBE": {"on_each_member's_sign": {"agree": 2, "disagree": 0}, "on_each_pair's_order": {"agree": 1, "disagree": 0}}, "all methods": {"on_each_member's_sign": {"agree": 2, "disagree": 0}, "on_each_pair's_order": {"agree": 1, "disagree": 0}}, "HSE06-D3(BJ) against r²SCAN+rVV10": {"on_each_member's_sign": {"agree": 2, "disagree": 0}, "on_each_pair's_order": {"agree": 1, "disagree": 0}, "mean_difference": 0.155, "mean_absolute_difference_as_percent_of_the_mean_size": 8.6, "mean_absolute_difference_in_changes_between_members_as_percent_of_their_mean_size": 2.8}, "rev-vdW-DF2 against r²SCAN+rVV10": {"on_each_member's_sign": {"agree": 2, "disagree": 0}, "on_each_pair's_order": {"agree": 1, "disagree": 0}, "mean_difference": 0.13, "mean_absolute_difference_as_percent_of_the_mean_size": 7.2, "mean_absolute_difference_in_changes_between_members_as_percent_of_their_mean_size": 11.1}, "RPBE against r²SCAN+rVV10": {"on_each_member's_sign": {"agree": 2, "disagree": 0}, "on_each_pair's_order": {"agree": 1, "disagree": 0}, "mean_difference": 0.095, "mean_absolute_difference_as_percent_of_the_mean_size": 5.2, "mean_absolute_difference_in_changes_between_members_as_percent_of_their_mean_size": 2.8}}}]}